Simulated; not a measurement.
{"formula": "Cu2SiSeS2", "space_group": "Imm2", "property": "point defect", "of": {"defect": "Al on Si's site"}, "method": {"name": "HSE06 supercell at one k-point, with the atoms held where r²SCAN left them after a search in PBEsol, and corrected for its size", "program": "VASP 6.6.1, with our DFT code for the band gap and the permittivities, our DFT code for the step to the valence-band top, and pydefect 0.10.1 for the correction", "known_error": "Only two deep acceptors' levels were checked, which were 0.06 and 0.13 eV deeper than measured. Any check of this hybrid's levels against measurement, here or in the notes, used r²SCAN's step from the supercell's highest filled level to the valence-band top. None was repeated with the hybrid's own step, which is used here. That step is calculated in our DFT code, and is taken to be the same in VASP."}, "notes": ["Charges from +1 to −1 were calculated, in a supercell of 54 atoms whose images lie 11.1 Å apart. There, at one mean-value k-point, away from Γ, VASP relaxed six defect structures with PBEsol, and then, with r²SCAN, the best at each charge that the defect held. A relaxation stops, often at its first step in the second functional, once it is predicted to gain under 4 meV more in the first or 8 meV in the second, and that gain is counted. One that runs out of steps may have up to 50 meV left. The size correction (after Kumagai and Oba) uses a static permittivity of 9.8 to 12.5 by axis.", "Only the nearest neighbours are listed, so longer bonds may be left out.", "A shallow level's depth isn't the hybrid's own, since the model takes its mass and permittivity from the study in r²SCAN.", "The remaining notes are on the crystal's structure and ground state.", "r²SCAN puts Cu's and Ag's filled d levels too high, so such a compound's gap is typically 0.6 to 1.1 eV too narrow, and can close."], "caution": "Some of these results are doubtful; see the notes after them.", "structure": {"cell": {"a": 3.745, "b": 11.056, "c": 5.371}, "sites": [["Cu", "4d", 0, 0.3252, 0], ["Si", "2a", 0, 0, 0.0602], ["Se", "2b", 0, 0.5, 0.2856], ["S", "4d", 0, 0.1631, 0.2632]], "relaxed_in": "r²SCAN", "starting_structure": "a calculated one, made by putting other elements into a structure from the Materials Project or the Crystallography Open Database and relaxing it with the learned potential PET-OMat"}, "values": {"host_band_gap_eV": 1.26, "stable_charges": [0, -1], "transition_levels": [{"charges": "0/-1", "above_valence_band_eV": 0.06, "below_conduction_band_eV": 1.21, "kind": "shallow acceptor"}]}, "ground_state": {"method": "r²SCAN", "program": "our DFT code", "energy_above_hull_meV_per_atom": 5, "magnetic_order": "none"}, "notes_on_the_results": {"notes": ["VASP then ran HSE06 on two of the defect's structures and on the perfect cell, with the atoms held. Those are the states that were stable in r²SCAN or might become so, and the hybrid hasn't tested any other charge. The valence-band top is the perfect cell's highest level, moved by HSE06's own step from its k-point to the true top, and the gap of 1.3 eV is HSE06's by our DFT code. The step from the perfect cell's highest filled level to the valence-band top is 0.32 eV, by two HSE06 runs in our DFT code on r²SCAN's structures: the perfect supercell at its one k-point, and the crystal's own cell on a k-mesh. Having only one k-point shifts that level, usually downwards through the exact exchange, and counting the step from it cancels that error.", "As the Fermi level rises through the gap, the defect's charge goes from 0 to −1. (0/−1) is shallow: no deeper state of its hole was found, and a hydrogen-like model with a calculated band mass of 0.49 free-electron masses binds it by roughly 0.058 eV. No positive state was found to be stable in the gap.", "Counting from the valence-band top, the study from r²SCAN's energies, in the same gap, has (0/−1) shallow, about 0.058 eV from the valence-band top by a hydrogen-like model.", "At a charge of −1, it has 2 S at 2.18 Å and 2 Se at 2.45 Å, where Si had 2 S at 2.11 Å and 2 Se at 2.38 Å.", "Another form of this crystal is 5 meV per atom lower, so this one may be unstable to a distortion that this supercell can't hold."]}, "run_times": {"this_property": ["Our DFT code, r²SCAN single point (6 atoms, 72 k-points): 6 s on 4 vCPUs (Intel Xeon 6975P-C).", "Our DFT code, HSE06 single point with band energies (6 atoms, 135 k-points, bands at 1 k-point): 36 s on 16 vCPUs (AMD EPYC).", "Our DFT code, r²SCAN single point with band energies (6 atoms, 243 k-points, bands at 4 k-points): 10 s on 4 vCPUs (AMD EPYC).", "Our DFT code, r²SCAN DFPT Γ-point phonons, permittivity and Born charges with their ground state (6 atoms, 320 k-points, further k-points of its own for the field's response): 2.4 min on 4 vCPUs (Intel Xeon 6975P-C).", "pydefect, finite-size charge corrections, 6 runs: 2 to 3 s each on 4 vCPUs (AMD EPYC), summing to 14 s.", "Our DFT code, HSE06 single point of the perfect supercell for the step to the valence-band top (54 atoms, 1 k-point): 11 s on 16 vCPUs (Intel Xeon).", "Our DFT code, HSE06 single point with band edges for the step to the valence-band top (6 atoms, 175 k-points): 29 s on 16 vCPUs (Intel Xeon).", "Its runs, timed or not, include those on the perfect crystal, and the semilocal search for the defect's structures."]}}